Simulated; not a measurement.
{"formula": "Sr2CuGeSi2", "space_group": "Fmmm", "property": "plasma frequency and Fermi velocity", "method": {"name": "r²SCAN", "program": "The DFT code and BoltzTraP2 26.3.1", "known_error": "In our tests on 28 metals, its plasma frequencies missed the measured ones by 13% in the median and were mostly too high, most of all in the magnets Fe and FeSn, at 1.7 and 2.6 times the measured."}, "notes": ["BoltzTraP2 interpolated the bands from 136 irreducible k-points. The sums over the Fermi surface are at 300 K, without spin–orbit coupling. The plasma frequency is Drude's, unscreened. All electrons are taken to have one mean free path λ, which isn't calculated. Correlations that make electrons heavier are left out."], "values": {"plasma_frequency_eV": 1.76, "rms_fermi_velocity_1e5_m_per_s": 4.74, "resistivity_times_mean_free_path_1e-16_ohm_m2": 76.4, "lowest_plasma_frequency_eV": 1.31, "highest_plasma_frequency_eV": 2.09, "resistivity_times_mean_free_path_along_best_axis_1e-16_ohm_m2": 56.0, "resistivity_times_mean_free_path_along_worst_axis_1e-16_ohm_m2": 133}, "structure": {"cell": {"a": 8.272, "b": 9.325, "c": 14.317}, "sites": [["Sr", "8f", 0.25, 0.25, 0.25], ["Sr", "8h", 0, 0.2438, 0], ["Cu", "8i", 0, 0, 0.3374], ["Ge", "8i", 0, 0, 0.1685], ["Si", "16n", 0.2436, 0, 0.4174]], "relaxed_in": "r²SCAN", "starting_structure": "a calculated one from the Open Quantum Materials Database"}, "ground_state": {"method": "r²SCAN", "program": "dft", "energy_above_hull_meV_per_atom": 0, "magnetic_order": "none"}, "notes_on_the_results": {"notes": ["The plasma frequency is 2.09 eV along a, 1.79 along c and 1.31 along b, with a root mean square of 1.76. On their own k-mesh, these sums have 0.12 states per eV and atom at the Fermi level.", "The resistivity times λ is 56.0 × 10⁻¹⁶ Ω m² along a, 71.9 along c and 133 along b, with a harmonic mean of 76.4."]}, "run_times": {"this_property": ["r²SCAN single point with band energies, 3 runs (12 atoms, 189 k-points): from 13 s (bands at 62 k-points) to 25 s (bands at 320 k-points) on 16 vCPUs (AMD EPYC), summing to 58 s.", "BoltzTraP2, band interpolation and Boltzmann transport, 2 runs (12 atoms, 5 bands): 3 s (62 irreducible k-points) and 3 s (136 irreducible k-points) on 4 vCPUs (AMD EPYC).", "Together these used 16 vCPU-minutes."]}}